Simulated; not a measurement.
{"formula": "KTaO3", "space_group": "Pm-3m", "property": "dielectric response", "method": {"name": "r²SCAN perturbation theory, at 0 K", "program": "dft", "known_error": "In our tests against measurements, in r²SCAN, electronic permittivities under 5, in transition metals' compounds, were typically 10% off (4 crystals)."}, "notes": ["The indices and the reflectance, at normal incidence, hold well below the gap and above the vibrations, and the polarisability is by Clausius and Mossotti's relation.", "Tensors have x along a and y in the plane of a and b, and a Born tensor is that of the atom at its site's listed position, with a row for each direction of the field.", "The listed frequencies are harmonic, at Γ and transverse, with each degenerate set given once, and a negative one is imaginary. Stability away from Γ wasn't calculated.", "The values leave out spin–orbit coupling.", "The remaining notes are on the crystal's structure and ground state.", "The gap in r²SCAN is typically 20 to 30% too narrow, by our tests.", "With spin–orbit coupling a gap in r²SCAN is usually too narrow, so it needn't be nearer the real one than the gap without."], "caution": "The crystal's structure or ground state is in some doubt; see the notes after the results.", "values": {"static_permittivity": null, "electronic_permittivity": 4.91, "ionic_permittivity": null, "refractive_index": 2.22, "principal_refractive_indices": [2.217, 2.217, 2.217], "birefringence": 0.0, "reflectance_below_the_gap": 0.143, "electronic_polarisability_Å3_per_formula_unit": 8.59, "static_permittivity_tensor": null, "electronic_permittivity_tensor": [[4.91, 0, 0], [0, 4.91, 0], [0, 0, 4.91]], "born_charges_e": [{"site": "K", "mean": 1.13}, {"site": "Ta", "mean": 8.56}, {"site": "O", "mean": -3.23, "tensor": [[-6.39, 0, 0], [0, -1.65, 0], [0, 0, -1.65]]}], "infrared_active_frequencies_cm-1": [-20, 191, 531], "permittivity_that_each_adds": null, "other_optical_frequencies_cm-1": [272], "highest_polar_longitudinal_frequency_cm-1": 798}, "measured": ["The measured highest Raman-active phonon that isn't an LO mode is 546 cm⁻¹, at room temperature, by hyper-Raman scattering, on a single crystal (quoted by Glinšek et al., Journal of Applied Physics, 2012).", "The measured static permittivity is about 4000, at a low temperature (quoted by Akbarzadeh et al., arXiv:cond-mat/0503381, 2005).", "The measured refractive index is 2.152, for light of 1,539 nm, on a single crystal (quoted by Wang et al., Light: Science & Applications, 2025).", "A measured frequency includes anharmonicity, which a harmonic one leaves out, and a mode that the measurement doesn't see can lie higher.", "A static permittivity can change greatly with temperature where a phonon is soft.", "An index that is measured with visible or near-infrared light lies above its long-wavelength limit, and the more so the nearer the light is to the gap.", "Measured: electronic permittivity 4.3 (single crystal, infrared reflectivity).", "Measured: electronic permittivity 4.592.", "Measured: highest zone-centre phonon 838 cm⁻¹ (cubic perovskite, 295 K, infrared reflectance).", "Measured: refractive index 2.152 (single crystal, refractive index at 1539 nm).", "Measured: refractive index 2.24 (cubic, single crystal, at 623 nm)."], "structure": {"cell": {"a": 3.99}, "sites": [["K", "1a", 0, 0, 0], ["Ta", "1b", 0.5, 0.5, 0.5], ["O", "3c", 0, 0.5, 0.5]], "relaxed_in": "r²SCAN", "starting_structure": "a measured one from the Crystallography Open Database"}, "ground_state": {"method": "r²SCAN", "program": "dft", "energy_above_hull_meV_per_atom": 0, "magnetic_order": "none"}, "notes_on_the_results": {"notes": ["The static permittivity is too unsure to count as a result. A polar vibration, at 20i cm⁻¹, is too near zero to tell whether the crystal would distort, since for such a vibration a real frequency under 50 cm⁻¹ can't be told from an imaginary one. From the electrons and the real vibrations alone, the static permittivity would be 12.5. That leaves out a polar vibration that came out imaginary or at zero, so a real crystal's value may be far higher for a field along that vibration's dipole.", "The lowest optical vibration's kinetic energy is 70% O and 27% Ta, and the highest one's 100% O.", "The structure's symmetry forbids piezoelectricity.", "The remaining notes are on the crystal's structure and ground state.", "Learned potentials relaxed some other structures of this formula and put them higher, and DFT didn't calculate them, so one may still be lower."]}, "run_times": {"this_property": ["r²SCAN DFPT Γ-point phonons, permittivity and Born charges with their ground state (5 atoms, 128 k-points, further k-points of its own for the field's response): 32 s on 4 vCPUs (Intel Xeon Platinum 8259CL).", "r²SCAN DFPT Γ-point phonons with their ground state (5 atoms, 9×9×9 k-mesh): 52 s on 4 vCPUs (AMD EPYC 7R43).", "Together these used 5.6 vCPU-minutes."]}}